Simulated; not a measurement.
{"formula": "ZrNbZn6", "space_group": "P4/mmm", "property": "relaxed structure and formation energy", "method": {"name": "r²SCAN", "program": "dft", "known_error": "On alloys and other crystals with few anions or none in our tests, it missed measured formation enthalpies by 0.05 eV per atom and volumes by 1.5% on average. Its competing phases and elements may have used any of our builds. Put on one zero, their energies agreed within 0.13 meV per atom in nine of ten, but about one magnetic run in fifty ended in another state."}, "notes": ["A learned potential took the relaxation's first steps, and DFT finished it. No distortion of lower symmetry was looked for, except any that an order of spins or orbitals brings, so the crystal may be unstable against one.", "The hull is built from a list of measured and predicted phases of these elements, in the same method. Most of those were relaxed by a learned potential and then loosely by DFT, which in a few left the potential's cell as it was.", "In our tests the cohesive energies of 22 transition metals missed by 0.4 eV per atom on average, and a compound carries its elements' errors in proportion.", "The states at the Fermi level are averaged over about 0.1 eV.", "A label such as Zn1 counts that element's sites, in the structure's order.", "The formation energy is relative to ω-Zr (lower in r²SCAN than its usual form), bcc Nb and hcp Zn.", "Our list of phases has no other structure of this formula, so none was compared."], "structure": {"cell": {"a": 3.97, "c": 7.926}, "sites": [["Zr", "1a", 0, 0, 0], ["Nb", "1b", 0, 0, 0.5], ["Zn", "1c", 0.5, 0.5, 0], ["Zn", "1d", 0.5, 0.5, 0.5], ["Zn", "4i", 0, 0.5, 0.2583]], "relaxed_in": "r²SCAN", "before_relaxation": {"source": "a calculated one from the Alexandria database", "space_group": "P4/mmm", "cell": {"a": 4.013, "c": 7.994}, "sites": [["Zr", "1a", 0, 0, 0], ["Nb", "1b", 0, 0, 0.5], ["Zn", "1c", 0.5, 0.5, 0], ["Zn", "1d", 0.5, 0.5, 0.5], ["Zn", "4i", 0, 0.5, 0.2579]]}}, "values": {"formation_energy_eV_per_atom": -0.238, "energy_above_hull_meV_per_atom": 27, "cohesive_energy_eV_per_atom": 2.86, "band_gap_eV": 0.0, "states_at_fermi_level_per_eV_per_atom": 0.47, "unenhanced_sommerfeld_coefficient_mJ_per_K2_per_mol_of_atoms": 1.12, "density_g_per_cm3": 7.66, "volume_Å3_per_atom": 15.61, "magnetic_order": "none", "dimensions_of_bonding": 3, "is_polar": false, "nearest_neighbours_Å": {"Nb–Zn": 2.76, "Zn–Zn": 2.76, "Zr–Zn": 2.81}, "neighbours": {"Zr": "12 Zn (4 at 2.81 and 8 at 2.85 Å) [cuboctahedron]", "Nb": "12 Zn (8 at 2.76 and 4 at 2.81 Å) [cuboctahedron]", "Zn1": "4 Zr at 2.81 Å and 8 Zn at 2.85 Å [cuboctahedron]", "Zn2": "8 Zn at 2.76 Å and 4 Nb at 2.81 Å [cuboctahedron]", "Zn3": "2 Nb at 2.76 Å, 8 Zn (2 at 2.76, 4 at 2.81 and 2 at 2.85 Å) and 2 Zr at 2.85 Å [cuboctahedron]"}, "shortest_distances_of_other_pairs_Å": {"Zr–Nb": 3.96, "Zr–Zr": 3.97, "Nb–Nb": 3.97}, "lowest_mixture_of_other_formulas": [{"formula": "ZrZn4", "space_group": "Fm-3m", "share_of_atoms": 0.625, "formation_energy_eV_per_atom": -0.284, "structure_is_by_analogy": true}, {"formula": "NbZn2", "space_group": "P6_3/mmc", "share_of_atoms": 0.375, "formation_energy_eV_per_atom": -0.232, "structure_is_from": "the Materials Project"}], "energy_above_that_mixture_meV_per_atom": 27}, "notes_on_the_results": {"notes": ["No lower state came from starting with parallel or opposed spins."]}, "run_times": {"relaxation_and_ground_state": ["The learned potential PET-MAD, first guess at the structure, which DFT may not use (8 atoms): 13 s on 4 vCPUs (AMD EPYC).", "r²SCAN single point, 10 runs: from 7 s (8 atoms, 294 k-points, light settings) to 28 s (16 atoms, 150 k-points, spin-polarised, light settings) on 4 vCPUs (AMD EPYC), summing to 2.1 min.", "r²SCAN single point, 2 runs (16 atoms, spin-polarised, light settings): 12 s (196 k-points) and 15 s (150 k-points) on 16 vCPUs (AMD EPYC).", "r²SCAN relaxation (8 atoms, 294 k-points, 4 steps): 12 s on 4 vCPUs (AMD EPYC).", "r²SCAN relaxation (8 atoms, 810 k-points, 4 steps): 11 s on 16 vCPUs (AMD EPYC).", "r²SCAN single point with band energies (8 atoms, 384 k-points, bands at 178 k-points): 15 s on 4 vCPUs (AMD EPYC).", "Together these used 21 vCPU-minutes."]}}